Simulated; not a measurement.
{"formula": "MgV6O14(OH)2·2H2O", "space_group": "P1", "property": "relaxed structure and formation energy", "method": {"name": "r²SCAN+U (U = 1 eV on V)", "program": "dft", "known_error": "On oxides and halides with a U in our tests, it missed measured formation enthalpies by 0.03 eV per atom and volumes by 1% on average. Its competing phases and elements may have used any of our builds. Put on one zero, their energies agreed within 0.13 meV per atom in nine of ten, but about one magnetic run in fifty ended in another state."}, "notes": ["A learned potential took the relaxation's first steps, and DFT finished it. No distortion of lower symmetry was looked for, except any that an order of spins or orbitals brings, so the crystal may be unstable against one.", "The hull is built from a list of measured and predicted phases of these elements, in the same method. Most of those were relaxed by a learned potential and then loosely by DFT, which in a few left the potential's cell as it was.", "The energies of the metals with a U, and of O₂, F₂ and Cl₂, each have a shift that is fitted to measured formation enthalpies.", "A label such as V1 counts that element's sites, in the structure's order.", "In our tests on six oxides and oxyhalides of Ti or V with one d electron, the gap in r²SCAN with a U was 0.1 to 0.7 eV too narrow in three, but about 0.8 too wide in the three whose measured gaps are only 0.1 to 0.2 eV.", "r²SCAN+U can choose the wrong magnetic order, or give one to a crystal that really has none.", "A U can give moments to a compound with one d electron that really has none, as it does the metal SrVO₃, and VO₂, whose ions really pair."], "caution": "Some of these results are doubtful; see the notes after them.", "values": {"formation_energy_eV_per_atom": -2.03, "energy_above_hull_meV_per_atom": 27, "band_gap_eV": 1.33, "gap_is_direct": true, "least_direct_gap_eV": 1.33, "density_g_per_cm3": 2.97, "volume_Å3_per_atom": 11.27, "magnetic_order": "ferrimagnetic", "kind_of_order_is_decided_in_this_method": true, "net_moment_μB_per_formula_unit": 0.0, "dimensions_of_bonding": 3, "is_polar": true, "nearest_neighbours_Å": {"O–H": 0.97, "V–O": 1.6, "Mg–O": 2.05}, "neighbours": {"Mg": "6 O at 2.05 to 2.20 Å", "V1": "6 O (1 at 1.60, 4 at 1.92 to 2.02 and 1 at 2.37 Å) [VO₆ octahedron, uneven bonds, angles 68 to 106°]", "V2": "5 O (1 at 1.62 and 4 at 1.91 to 1.98 Å) [VO₅ square pyramid; 1 more O at 2.48 Å]", "V3, V4, V5 and V6": "5 O at 1.60 to 2.07 Å", "O1": "2 V at 1.74 and 2.02 Å and 1 Mg at 2.20 Å", "O2, O7 and O18": "1 V at 1.61 to 1.62 Å and 1 Mg at 2.10 to 2.18 Å", "O3 and O5": "2 V (1 at 1.70 and 1 at 1.91 to 1.92 Å) (130 to 135° apart)", "O4": "1 H at 1.66 Å (bonded to another atom) and 2 V at 1.71 and 1.95 Å (V–O–V 128°)", "O6, O8 and O17": "1 V at 1.60 to 1.61 Å", "O9, O10, O15 and O16": "3 V at 1.84 to 2.02 Å", "O11": "1 H at 0.98 Å and 3 V (1 at 2.03, 1 at 2.07 and 1 at 2.37 Å, the nearest two 121° apart)", "O12 and O13": "2 H at 0.98 Å (102 to 103° apart) and 1 Mg at 2.05 to 2.11 Å", "O14": "1 H at 0.97 Å and 2 V at 2.05 and 2.06 Å (V–O–V 124°)", "H1, H3 and H4": "1 O at 0.98 Å, facing 1 O at 1.66 to 1.74 Å (O–H···O 155 to 177°)", "H2 and H6": "1 O at 0.97 to 0.98 Å, facing 1 O at 2.03 to 2.07 Å (O–H···O 126 to 137°)", "H5": "1 O at 0.98 Å, facing 1 O at 1.79 Å (O–H···O 165°)"}, "shortest_distances_of_other_pairs_Å": {"V–V": 2.94, "Mg–V": 3.31}, "lowest_mixture_of_other_formulas": [{"formula": "MgV2O6·2H2O", "space_group": "Pnma", "share_of_atoms": 0.484, "formation_energy_eV_per_atom": -1.973, "structure_is_by_analogy": true}, {"formula": "V3O7", "space_group": "C2/c", "share_of_atoms": 0.323, "formation_energy_eV_per_atom": -2.347, "structure_is_from": "the Materials Project"}, {"formula": "VO(OH)2", "space_group": "C2/c", "share_of_atoms": 0.194, "formation_energy_eV_per_atom": -1.784, "structure_is_from": "the Materials Project"}], "energy_above_that_mixture_meV_per_atom": 27}, "structure": {"cell": {"a": 5.208, "b": 8.298, "c": 9.029, "alpha": 99.29, "beta": 92.4, "gamma": 113.97}, "sites": [["Mg", "1a", -0.1889, -0.0328, -0.0623], ["V", "1a", 0.0132, 0.2975, 0.6676], ["V", "1a", 0.2732, 0.4029, 0.1721], ["V", "1a", 0.4186, 0.1816, 0.4464], ["V", "1a", 0.4463, 0.1977, 0.8431], ["V", "1a", 0.8701, 0.5286, 0.3986], ["V", "1a", 0.8711, 0.552, 0.9996], ["O", "1a", 0.0877, 0.1405, 0.7966], ["O", "1a", 0.0123, 0.2103, 0.1057], ["O", "1a", 0.0992, 0.1603, 0.5008], ["O", "1a", 0.1939, 0.5671, 0.0646], ["O", "1a", 0.176, 0.5295, 0.3404], ["O", "1a", 0.3106, 0.4696, 0.7135], ["O", "1a", 0.4699, 0.0388, 0.9161], ["O", "1a", 0.3736, 0.0024, 0.3301], ["O", "1a", 0.4948, 0.3509, 0.3199], ["O", "1a", 0.5054, 0.3742, 1.0097], ["O", "1a", 0.5251, 0.1028, 0.637], ["O", "1a", 0.6229, 0.8169, 0.7187], ["O", "1a", 0.6402, 0.8813, 0.1268], ["O", "1a", 0.7773, 0.6194, 0.2131], ["O", "1a", 0.796, 0.358, 0.5221], ["O", "1a", 0.8039, 0.3791, 0.8248], ["O", "1a", 0.9321, 0.7108, 0.5168], ["O", "1a", 0.9106, 0.7382, 0.9479], ["H", "1a", 0.4704, 0.7667, 0.1039], ["H", "1a", 0.4743, 0.9742, 0.6269], ["H", "1a", 0.5833, 0.9578, 0.1995], ["H", "1a", 0.4884, 0.6924, 0.7178], ["H", "1a", 0.7549, 0.8003, 0.6498], ["H", "1a", 0.8286, 0.7482, 0.2349]], "relaxed_in": "r²SCAN+U (U = 1 eV on V)", "before_relaxation": {"source": "a calculated one from the Alexandria database", "space_group": "P1", "cell": {"a": 5.185, "b": 8.076, "c": 9.211, "alpha": 91.09, "beta": 90.73, "gamma": 106.79}, "sites": [["Mg", "1a", 0, 0, 0], ["V", "1a", 0.0157, 0.281, 0.6706], ["V", "1a", 0.2774, 0.4147, 0.1702], ["V", "1a", 0.4592, 0.1814, 0.4797], ["V", "1a", 0.4599, 0.2123, 0.8453], ["V", "1a", 0.823, 0.5289, 0.3767], ["V", "1a", 0.8283, 0.5494, 0.9697], ["O", "1a", 0.0576, 0.1352, 0.8115], ["O", "1a", 0.0639, 0.2181, 0.1338], ["O", "1a", 0.1128, 0.1478, 0.5206], ["O", "1a", 0.1402, 0.5651, 0.04], ["O", "1a", 0.1428, 0.543, 0.3181], ["O", "1a", 0.3194, 0.4188, 0.696], ["O", "1a", 0.4101, 0.0376, 0.9583], ["O", "1a", 0.4852, 0.0179, 0.3792], ["O", "1a", 0.4924, 0.3531, 0.3335], ["O", "1a", 0.497, 0.3864, 0.999], ["O", "1a", 0.5631, 0.1136, 0.6642], ["O", "1a", 0.5652, 0.8047, 0.6725], ["O", "1a", 0.6799, 0.915, 0.1445], ["O", "1a", 0.6978, 0.6036, 0.1804], ["O", "1a", 0.8111, 0.3627, 0.5241], ["O", "1a", 0.8156, 0.3899, 0.8154], ["O", "1a", 0.8187, 0.7053, 0.4692], ["O", "1a", 0.8335, 0.7503, 0.908], ["H", "1a", 0.5386, 0.9385, 0.0781], ["H", "1a", 0.565, 0.9369, 0.6683], ["H", "1a", 0.6541, 0.9705, 0.2395], ["H", "1a", 0.6587, 0.782, 0.7637], ["H", "1a", 0.6616, 0.7692, 0.5851], ["H", "1a", 0.6839, 0.7261, 0.1787]]}}, "notes_on_the_results": {"notes": ["The crystal's relaxation moved far from the starting structure.", "Through its 6 O, Mg shares corners with 5 V. Through its 5 to 6 O, each V shares edges with 0 to 2 V, and corners with 0 to 2 Mg and 3 to 6 V (V–O–V 114 to 141°).", "The formation energy is relative to hcp Mg, V's fitted energy, O₂'s fitted energy and H₂ molecules.", "No other structure of this formula was found to lie lower.", "Its opposed V moments are equal, as in an antiferromagnet, and it counts as ferrimagnetic only because no symmetry relates their sites.", "Occupations of the d shells' natural orbitals, out of 1 for each spin, with U = 1 eV on V: V1, majority 0.91, 0.37, 0.29, 0.28, 0.25 and minority 0.33, 0.25, 0.23, 0.22, 0.10; V2, majority 0.91, 0.36, 0.29, 0.28, 0.25 and minority 0.32, 0.26, 0.23, 0.22, 0.10; V3, majority 0.38, 0.35, 0.34, 0.31, 0.28 and minority 0.38, 0.35, 0.32, 0.29, 0.21; V4, majority 0.38, 0.35, 0.33, 0.30, 0.28 and minority 0.37, 0.35, 0.32, 0.30, 0.22. Other sites are left out.", "The electrons with a U may settle in several states, and this is the lowest that a search found in this cell.", "The band gap is direct, at the zone-boundary point k = (0, 0.5, −0.5). Both edges of the gap belong to the spin of the positive moments. Here k is in the reciprocal axes of the conventional cell."]}, "run_times": {"relaxation_and_ground_state": ["The learned potential PET-OMat, first guess at the structure, which DFT may not use (31 atoms): 14 s on 4 vCPUs (Intel Xeon).", "r²SCAN+U single point, 40 runs: from 7 s (31 atoms, 16 k-points, spin-polarised, light settings) to 2.8 min (62 atoms, 64 k-points, spin-polarised) on 16 vCPUs, summing to 33 min.", "r²SCAN+U search for the lowest filling of the orbitals, 2 runs (31 atoms, spin-polarised, light settings): 55 s (12 k-points) and 1.8 min (8 k-points) on 4 vCPUs (Intel Xeon).", "r²SCAN+U relaxation, 6 runs: from 42 s (31 atoms, 30 k-points, 9 steps) to 8.2 min (31 atoms, 60 k-points, spin-polarised, 28 steps) on 16 vCPUs, summing to 17 min.", "r²SCAN+U single point with band energies, 2 runs (31 atoms, 128 k-points, spin-polarised): 67 s (bands at 24 k-points) and 2.3 min (bands at 112 k-points) on 16 vCPUs (Intel Xeon).", "Together these used 15 vCPU-hours."]}}